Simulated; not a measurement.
{"formula": "CaInSn", "space_group": "P2_1/c", "property": "electric field gradients and quadrupole couplings", "method": {"name": "r²SCAN", "program": "dft", "known_error": "In our tests on 74 crystals, 83 quadrupole couplings of various elements lay typically 10% from the measured ones, and within 25% four times in five, though small ones can be far off."}, "notes": ["The gradients are for atoms at rest. Vzz is the tensor's principal value of largest size. A coupling is the size of eQVzz/h, for the isotope's tabulated quadrupole moment Q (Stone, IAEA, INDC(NDS)-0833, 2021).", "Spin–orbit coupling is left out, which can move the gradients at and beside In and Sn. In our tests it moved some heavy elements' by next to nothing, and Bi's in Bi₂Se₃ by over half."], "caution": "Some of these results are doubtful; see the notes after them.", "structure": {"cell": {"a": 6.265, "b": 7.865, "c": 7.902, "beta": 116.23}, "sites": [["Ca", "4e", 0.2379, 0.2033, 0.3812], ["In", "4e", 0.2277, 0.5874, 0.5451], ["Sn", "4e", 0.3095, 0.5736, 0.2037]], "relaxed_in": "r²SCAN", "starting_structure": "a calculated one from the Alexandria database"}, "values": {"sites": {"Ca": {"Vzz_1e21_V_per_m2": -1.2, "asymmetry": 0.53, "isotope": "43Ca", "quadrupole_coupling_size_MHz": 1.18, "highest_NQR_line_MHz": 0.246}, "In": {"Vzz_1e21_V_per_m2": -3.65, "asymmetry": 0.61, "Vzz_axis": "at 14° to its shortest bond (to Sn)", "isotope": "115In", "quadrupole_coupling_size_MHz": 68.1, "highest_NQR_line_MHz": 11.0}, "Sn": {"Vzz_1e21_V_per_m2": 10.7, "asymmetry": 0.65}}}, "ground_state": {"method": "r²SCAN", "program": "dft", "energy_above_hull_meV_per_atom": 76, "magnetic_order": "none"}, "notes_on_the_results": {"notes": ["By Löwdin's projections, In's p orbital along the axis of Vzz holds 0.78 electrons, and the two across it 0.71 each on average. These counts move charge from anions to cations, so they compare only between sites with like neighbours, and to about 0.03 electron. In our tests an imbalance of under 0.2 electron followed the gradient poorly.", "At Ca and Sn, a coarser mesh of k-points may change the gradient by up to a quarter, or by 0.04 × 10²¹ V/m² where it is small.", "The remaining notes are on the crystal's structure and ground state.", "The crystal's relaxation moved far from the starting structure.", "Another structure of this formula, one built by analogy with a form of CaGaSn, in space group P6_3/mmc, lies 59 meV per atom below the crystal."]}, "run_times": {"this_property": ["r²SCAN single point with electric field gradients, 2 runs (12 atoms): 11 s (560 k-points) and 14 s (280 k-points) on 16 vCPUs.", "r²SCAN single point (12 atoms, 280 k-points): 12 s on 16 vCPUs (AMD EPYC).", "Together these used 9.9 vCPU-minutes."]}}